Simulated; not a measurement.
{"formula": "Cs4Ag3SrF12", "space_group": "Im-3m", "property": "magnetic ground state among collinear orders", "method": {"name": "r²SCAN", "program": "dft", "known_error": "On oxides and halides that come out as metals without a U in our tests, it told rightly whether a magnet has a net moment or is an antiferromagnet in 25 of 44, and gave moments to 32 of 38 that have no magnetic order. Its competing phases and elements may have used any of our builds. Put on one zero, their energies agreed within 0.13 meV per atom in nine of ten, but about one magnetic run in fifty ended in another state."}, "notes": ["The moments are spins alone, and a site's is that within a sphere whose radius is about 0.4 of its atom's shortest bond.", "A label such as F1 counts that element's sites, in the structure's order.", "Without a U, r²SCAN can turn an insulating oxide or halide with moments into a metal.", "r²SCAN can give a metal moments that are too large, or that the real one lacks, and can choose the wrong order."], "caution": "Some of these results are doubtful; see the notes after them.", "structure": {"cell": {"a": 9.029}, "sites": [["Cs", "8c", 0.25, 0.25, 0.25], ["Ag", "6b", 0, 0.5, 0.5], ["Sr", "2a", 0, 0, 0], ["F", "12d", 0.25, 0, 0.5], ["F", "12e", 0.2616, 0, 0]], "relaxed_in": "r²SCAN", "starting_structure": "a calculated one from the Alexandria database"}, "values": {"magnetic_order": "ferromagnetic", "kind_of_order_is_decided_in_this_method": true, "net_moment_μB_per_formula_unit": 3.0, "magnetisation_T": 0.095, "site_moments_μB": {"Ag": 0.57, "F1": 0.14, "F2": 0.08}, "spin_polarisation_at_fermi_level_percent": -88, "list_of_orders": [{"order": "spins opposed in 1/3 of the Ag–Ag pairs at 4.51 Å and half at 6.38 Å", "energy_meV_per_magnetic_atom": -0.9}, {"order": "parallel spins", "energy_meV_per_magnetic_atom": 0}, {"order": "spins opposed in 1/3 of the Ag–Ag pairs at 4.51 Å and 2/3 at 6.38 Å (0.4 μB on Ag)", "energy_meV_per_magnetic_atom": 21}, {"order": "spins opposed in 2/3 of the Ag–Ag pairs at 4.51 Å and 2/3 at 6.38 Å (0.3 μB on Ag)", "energy_meV_per_magnetic_atom": 41}, {"order": "spins opposed in all of the Ag–Ag pairs at 4.51 Å and none at 6.38 Å (0.3 μB on Ag)", "energy_meV_per_magnetic_atom": 59}]}, "ground_state": {"method": "r²SCAN", "program": "dft", "energy_above_hull_meV_per_atom": 41}, "notes_on_the_results": {"notes": ["By their coarse meshes of k-points, the list's energies can be several meV off.", "The polarisation is averaged over about 0.1 eV, and is negative since it favours the minority spin.", "The pairs that F bridges at over 140° are Ag–F–Ag at 4.51 Å (180°).", "This is the lowest state found from six collinear starts. The list's distances and energies, per Ag, are from rougher runs with fewer k-points, on the structure relaxed from parallel spins. With the two compared states relaxed and with the full k-points, the best other state lies 4.7 meV per Ag higher. The list leaves out the state without moments, which lies at +76.", "The Ag ions lie on a symmetry axis and, by a rough count from the net moment, may have their d level partly filled, and no run started from a Jahn–Teller distortion that alternates from ion to ion. So r²SCAN could have missed a gap that needs such a distortion, or an order of the orbitals or charges.", "The majority spin has a gap of 4.32 eV, with the Fermi level within 0.05 eV of its lower edge."]}}